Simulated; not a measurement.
{"formula": "B2AsP", "space_group": "P-4m2", "property": "surface energy and band edges", "of": {"face": "(1 0 1)", "terminations": ["AsP, with 2 B at 0.67 Å beneath it as cut", "2 B, with AsP at 0.67 Å beneath it as cut"]}, "method": {"name": "r²SCAN on a slab", "program": "dft"}, "notes": ["The cut breaks 5.3 B–As (2.05 Å) and 5.3 B–P (1.98 Å) bonds per nm², for the two new faces together.", "The slab's two sides differ, so its energy and stress are their means, and any pair of numbers is in the order of the terminations.", "The slab is bare and stoichiometric. A learned potential (PET-OMat) chose its cut.", "The remaining notes are on the crystal's structure and ground state.", "The gap in r²SCAN is typically 20 to 30% too narrow, by our tests."], "caution": "Some of these results are doubtful; see the notes after them.", "values": {"mean_surface_energy_J_per_m2": null, "ionisation_energy_eV": null, "electron_affinity_eV": null}, "structure": {"cell": {"a": 3.293, "c": 4.661}, "sites": [["B", "2g", 0, 0.5, 0.2624], ["As", "1a", 0, 0, 0], ["P", "1c", 0.5, 0.5, 0.5]], "relaxed_in": "r²SCAN", "starting_structure": "a calculated one from the Alexandria database", "slab": {"atoms": 32, "thickness_A": 21.5, "surface_cell": {"a": 3.29, "b": 5.71, "gamma": 90.0}}}, "ground_state": {"method": "r²SCAN", "program": "dft", "energy_above_hull_meV_per_atom": 29, "magnetic_order": "none"}, "notes_on_the_results": {"notes": ["As cut, the slab has an electric field inside, from a polar cut or from charge that passes between its sides, and it wasn't relaxed. Another termination of this face needn't have one. Such a field tilts a slab's levels, and makes its energy depend on its thickness. So its figures are unreliable, and none is given as a value."], "on_the_method": {"known_error": "None applies, since it gives no value."}}, "run_times": {"this_property": ["The learned potential PET-OMat, first guess at the structure, which DFT may not use (4 atoms): 6 s on 4 vCPUs (AMD EPYC).", "The learned potential PET-OMat, screening and relaxations of candidate slabs, 4 runs (at most 128 atoms): from 38 s (1 face) to 3.7 min (12 faces) on 16 vCPUs (AMD EPYC), summing to 6.3 min.", "r²SCAN single point, 15 runs: from 8 s (20 atoms, 63 k-points, cell with vacuum) to 97 s (64 atoms, 85 k-points, cell with vacuum) on 16 vCPUs, summing to 7.5 min.", "r²SCAN single point, 15 runs: from 4 s (4 atoms, 280 k-points) to 29 s (8 atoms, 2,125 k-points) on 4 vCPUs (AMD EPYC), summing to 3.1 min.", "r²SCAN relaxation in a fixed cell, 5 runs (cell with vacuum): from 7 s (20 atoms, 20 k-points, 5 steps) to 32 s (80 atoms, 15 k-points, 4 steps) on 16 vCPUs, summing to 92 s.", "r²SCAN relaxation in a fixed cell (24 atoms, 16 k-points, cell with vacuum, 6 steps): 18 s on 4 vCPUs (AMD EPYC).", "r²SCAN single point with band energies, 2 runs (cell with vacuum): 18 s (28 atoms, 63 k-points, bands at 37 k-points) and 56 s (80 atoms, 28 k-points, bands at 18 k-points) on 16 vCPUs (AMD EPYC).", "r²SCAN single point with band energies, 2 runs (4 atoms, bands at 1 k-point): 3 s (256 k-points) and 3 s (245 k-points) on 4 vCPUs (AMD EPYC).", "HSE06 single point with band energies (4 atoms, 256 k-points, bands at 3 k-points): 9 s on 16 vCPUs (AMD EPYC).", "HSE06 single point, 3 runs (cell with vacuum): from 16 s (20 atoms, 20 k-points) to 68 s (56 atoms, 8 k-points) on 16 vCPUs (AMD EPYC), summing to 1.8 min.", "Together these used 5.2 vCPU-hours.", "These runs were for 7 cuts of its faces together."]}}